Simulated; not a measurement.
{"formula": "Zn2SiO4", "space_group": "R-3", "property": "electric field gradients and quadrupole couplings", "method": {"name": "r²SCAN", "program": "dft", "known_error": "In our tests on 74 crystals, 83 quadrupole couplings of various elements lay typically 10% from the measured ones, and within 25% four times in five, though small ones can be far off."}, "notes": ["The gradients are for atoms at rest. Vzz is the tensor's principal value of largest size. A coupling is the size of eQVzz/h, for the isotope's tabulated quadrupole moment Q (Stone, IAEA, INDC(NDS)-0833, 2021). A site's number counts its element's sites in the structure's order.", "The remaining notes are on the crystal's structure and ground state.", "The gap in r²SCAN is typically 20 to 30% too narrow, by our tests."], "caution": "Some of these results are doubtful; see the notes after them.", "structure": {"cell": {"a": 13.944, "c": 9.288}, "sites": [["Zn", "18f", 0.0171, 0.2095, 0.0844], ["Zn", "18f", 0.0222, 0.2144, 0.4184], ["Si", "18f", 0.0155, 0.2114, 0.7504], ["O", "18f", 0.0035, 0.3219, 0.7488], ["O", "18f", 0.0771, 0.2058, 0.8965], ["O", "18f", 0.0821, 0.208, 0.6068], ["O", "18f", 0.1049, 0.2153, 0.2501]], "relaxed_in": "r²SCAN", "starting_structure": "a measured one from the Crystallography Open Database"}, "values": {"sites": {"Zn1": {"Vzz_1e21_V_per_m2": -1.5, "asymmetry": 0.98, "isotope": "67Zn", "quadrupole_coupling_size_MHz": 4.42, "highest_NQR_line_MHz": 1.17}, "Zn2": {"Vzz_1e21_V_per_m2": 2.57, "asymmetry": 0.64, "Vzz_axis": "at right angles to c", "isotope": "67Zn", "quadrupole_coupling_size_MHz": 7.57, "highest_NQR_line_MHz": 2.12}, "Si": {"Vzz_1e21_V_per_m2": 0.54, "asymmetry": 0.93}, "O1": {"Vzz_1e21_V_per_m2": -7.37, "asymmetry": 0.58, "isotope": "17O", "quadrupole_coupling_size_MHz": 4.56, "highest_NQR_line_MHz": 1.29}, "O2": {"Vzz_1e21_V_per_m2": -7.19, "asymmetry": 0.52, "isotope": "17O", "quadrupole_coupling_size_MHz": 4.45, "highest_NQR_line_MHz": 1.27}, "O3": {"Vzz_1e21_V_per_m2": -7.35, "asymmetry": 0.54, "isotope": "17O", "quadrupole_coupling_size_MHz": 4.55, "highest_NQR_line_MHz": 1.3}, "O4": {"Vzz_1e21_V_per_m2": -7.51, "asymmetry": 0.44, "isotope": "17O", "quadrupole_coupling_size_MHz": 4.65, "highest_NQR_line_MHz": 1.35}}}, "ground_state": {"method": "r²SCAN", "program": "dft", "energy_above_hull_meV_per_atom": 0, "magnetic_order": "none"}, "notes_on_the_results": {"notes": ["Where the asymmetry is near 1, Vzz's sign and axis say little."]}, "run_times": {"this_property": ["r²SCAN single point with electric field gradients (42 atoms, 100 k-points): 19 s on 16 vCPUs (Intel Xeon)."]}}